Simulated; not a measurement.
{"formula": "TiNi5Ga2", "space_group": "I4/mmm", "property": "Bader charges", "method": {"name": "r²SCAN, with Bader's analysis of the density", "program": "our DFT code", "known_error": "In our tests on over 100 crystals, our DFT code's and VASP's mean charges of an element differed by 0.01 e in the median, and by about 0.3 e at most, in perchlorates, where our DFT code's match a calculation with all the electrons."}, "notes": ["A Bader charge is not an oxidation state: in a salt it's usually smaller, and in an alloy it also counts how the atoms share the space.", "Our own script averages the atoms' charges, and gives any maximum of the density on a bond between two like atoms of a non-metal or metalloid to those atoms.", "Electrons between the atoms, as in an electride, count as an atom's unless the density has a maximum there."], "structure": {"cell": {"a": 3.688, "c": 13.723}, "sites": [["Ti", "2a", 0, 0, 0], ["Ni", "2b", 0, 0, 0.5], ["Ni", "8g", 0, 0.5, 0.1263], ["Ga", "4e", 0, 0, 0.2528]], "relaxed_in": "r²SCAN", "starting_structure": "a calculated one from the Alexandria database"}, "values": {"mean_charges_e": {"Ti": 1.46, "Ni": -0.4, "Ga": 0.28}, "mean_basin_volumes_Å3": {"Ti": 9.1, "Ni": 12.2, "Ga": 11.6}}, "ground_state": {"method": "r²SCAN", "program": "our DFT code", "energy_above_hull_meV_per_atom": 35, "magnetic_order": "none"}, "run_times": {"this_property": ["Our DFT code, r²SCAN single point with Bader charges (8 atoms, 1,125 k-points): 50 s on 4 vCPUs (Intel Xeon)."]}}